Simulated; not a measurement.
{"film": "Cu", "face": "Cu(111)", "precursor": "Cu(P(CH3)3)(acac)", "co_reactants": ["O3"], "abbreviations": {"Hacac": "acetylacetone (enol), C5H8O2", "acac": "acetylacetonate, C5H7O2"}, "about": "A calculated cycle of thermal atomic layer deposition (ALD), in growth on one face of the film itself, so it says nothing of nucleation on another material. Its values are calculated, and use a measurement only where they say so. The precursor and the process may never have been tried, and volatility wasn't calculated. * marks an adsorbed species, (g) a gas and (s) a solid. Formulas show which atoms are joined, and no multiple bonds.", "caveat": "In rev-vdW-DF2's tests of this slab with Cl, CO and an adatom, a finer k-mesh than the energies' moved an energy of adsorption by up to 0.02 eV (1.4%), a wider cell (where the site was the same) by 0.03 eV (2.2%), and more held layers by 0.04 eV (3.0%), where the percentages are of those energies' mean size.", "series": ["Thermal ALD on Cu(111) with O3, in which the metal's precursor changes", "Thermal ALD on Cu(111) from Cu(P(CH3)3)(acac), in which the co-reactant changes", "Thermal ALD from Cu(P(CH3)3)(acac) and O3, in which the film or its face changes"], "conditions": "Cu(P(CH3)3)(acac) at 10 Pa for 2 s, then O3 at 100 Pa for 10 s, each followed by 5 s in vacuum.", "method": {"slab": "The slab was cut from the crystal at rev-vdW-DF2's lattice (a = 3.608 Å), and is 6.2 Å thick, with its lowest 50% of atoms held.", "dft": "Plane-wave PAW DFT in our DFT code. Each adsorbed fragment and each step was calculated alone on a slab about 11 to 14 Å wide. Learned potentials proposed poses and paths, and rev-vdW-DF2 gave the structures and the adsorbates' harmonic vibrations. r²SCAN+rVV10, optB88-vdW and RPBE are single points on those. optB88-vdW is close kin to rev-vdW-DF2, so their agreement shows little. RPBE has no dispersion, and can leave a molecule unbound on those structures, which acts as a false barrier to its landing, so its kinetics means little for bulky precursors.", "network": "The steps were listed by rule: the loss of each ligand, the scissions of small fragments, chosen transfers of H and of ligands, and the ways to volatile products. A step outside that list may be faster. A metal complex or silane that any of our cycles doses is taken only in the pose in which it lands, even where a step makes it on the face. Some have a form that is lower by 0.2 to about 2 eV, so such a step can be far too slow. A larger ligand breaks down only by the one or two routes that a rough search with the learned potential PET-MAD found easiest, and takes H in one order. That choice matters: for one Ru precursor, adding other cycles' carbon fragments cut the growth 7 to 600 times, and the precursor's own deposition thousands of times.", "rates": "Harmonic transition-state theory, on the adsorbates' own modes less a saddle's lowest, with those under 50 cm⁻¹ raised to that, and ideal gases with their full entropy. There's no tunnelling, and equivalent paths count once. Diffusion and a molecule's landing in its adsorbed state are assumed to have no barrier. An atom joins or leaves a solid, with no barrier, as a bare adatom. On a flat face a lone one usually lies well above the solid, so the last ligand may leave more easily at a real step or island. A metal atom can also do so with one of the face's O, as at a kink, and in a further run with one halogen. Either can give etching, which may or may not be real. Where DFT's layers of a compound film's own elements, or of Al or Zn, gather into islands, atoms also pass straight between those and the solids, which can speed etching as well as growth, though a step's values are a lone adatom's. Other atoms first have to leave theirs.", "simulation": "Our own mean-field rate equations, with 15 sites a nm² and nothing fitted to measurements, ran from the clean face for up to 100 cycles. Residues can go on building up for thousands, so even a growth that isn't marked as still changing may later fall, or stop. By-products never return, one with a metal, Si or B but no C or H leaves no faster than its vapour pressure in that functional allows (where it isn't also a reactant, and the calculated solids and 100 Pa of O2 can make it up; RPBE's is often many powers of ten above the others', and can give false etching), and the face keeps its structure. In a cycle, residues stay on top and block the face, and a solid that their chemical potentials favour is only noted. The precursor was also run by itself, on the steps that all its cycles on this face share, and once more with its metal's carbides, nitrides, oxides and phosphides free to grow and one atomic layer of the film within reach. Any carbon of its own can also become graphite, with no barrier, in a third such run, and in no other. In those three its own O, and its N except on a nitride, are crowded as its other fragments are. No other solid has a surface of its own, so the model can miss the growth of an oxide that ends a real window. The cycles ended sooner only where they repeated exactly, or were very slow to integrate. Any others are marked as still changing if their deposit varied by over 5% plus 0.005 atoms a nm² in the last 30, unless they swing. A swing's mean can depend on the time steps. Bare foreign adatoms that are under 1e-20 a site name no solid, unless the face also holds islands of them, or bare carbon chains.", "crowding": "A fragment's binding weakens as in DFT's layers of it, or of one with the same two or more atoms other than H, and steeply beyond the densest, which a small cell can make too sharp for a large ligand. Any other, and NH3, is raised by the layer's spreading pressure times its van der Waals footprint, and if it's volatile by at most its binding. Any attraction in DFT's layers is left out, unless single atoms gather into islands. A gas with a calculated vapour pressure counts as volatile above 1e-4 Pa, a sharp switch that can itself start or stop the growth. Only this cycle's own layers lend their curves, so another cycle on this face may crowd the same fragment differently. A molecule that may lie on top of the layer takes almost no room, so one that evaporates slowly can pile up past a layer. A metal complex's saddle is raised as its reactants are, and any other by the mean of its two sides. There are no hydrogen bonds between unlike species, so NH3 and H2O are hindered too much. In 5678 of our rev-vdW-DF2 calculations of a fragment or a saddle in a layer of another, made after this rule was chosen, the mean rise was 0.52 eV, and 0.80 eV by this rule, whose mean error was 0.50 eV (77% of the rises' mean size). 40% of those layers were of O, CO, Cl or F, and 75% on pure metals. A full layer can jam, since a step's products need their whole size in it, which can give a false lack of growth. Growth can be very sensitive to those sizes: making one residue 7% smaller cut one cycle's a hundredfold, and giving fragments that differ only in H their own sizes, in place of one, moved some onsets by over 200 K, in several functionals alike. The model also assumes that H crowds only H, that bare metal atoms crowd only each other, that a co-reactant's own O, N, halogen, Si, B, Al or Zn species crowd only each other (but for O beside a halide or oxide precursor), and that all the rest crowd each other. In DFT's layers those groups do crowd each other. The assumption stands in for a real layer's defects and for reactions on top of it, so the groups' amounts can add up to more than a real face holds. One further run has a single group. Where a layer was calculated in two cells, and its lone fragment binds more strongly in the wider one than in the narrower, that gain is left out, as is any smaller repulsion."}, "checks_against_measurements": ["This model missed our pass mark against published processes (70% of each outcome right, and temperatures within 50 K, better than guessing their median and 75% in order). So did an earlier version, whose cases guided its changes. It ran at its own doses, on flat faces, and is fitted to no case, but wasn't built blind to any. Growth counted, self-limited or not, at any temperature that the paper tried, unless one foreign solid stayed favoured. The figures are rev-vdW-DF2's. Its new cases are too few for a pass. Of 6 processes that grew the metal, it grew it in 3, but all of those are just old cases with one more dose. In 6 that grew an oxide or a nitride, it grew no metal, but nothing else either. For 7 precursors, its temperatures of decomposition were a mean 219 K from the published ones (42% of the absolute temperature; +162 K with its sign), or 120 K (23%; +40 K) if their carbon can become graphite, against 85 K for guessing their median. Many of the published ones are only upper bounds, and one is disputed. On the old cases, which are no test of the changes, it grew the metal in 19 of the 24 that did (RPBE in 4, and rev-vdW-DF2 in 2 if every adsorbate crowds every other), and wrongly in 3 of the 11 that didn't. It was off by 78 K (16%; +58 K) in 18 lowest reported temperatures of growth, against 47 K for guessing, and by 267 K (50%; +255 K) in 8 of decomposition, or 126 K (24%; +37 K) with graphite, against 86 K. Temperatures outside 50 to 650 °C count as those ends, and without graphite 9 of the 15 precursors didn't decompose below 650 °C. Most of the processes that grew the metal burn the ligands of Ru, Rh or Ir, and none confirms the model's growth from a chloride, or of a silicide or an aluminide.", "The model also missed our pass mark on published processes for Co, Cu, Ni, Pt, W and four nitrides, with no silicide or aluminide among them. They were listed beforehand, but the model was then changed after runs on closely related cycles, and a few weren't calculated. In rev-vdW-DF2 it grew the metal in 13 of 15 that did (7 if every adsorbate crowds every other, and 4 in RPBE), though two of those were only a Cu precursor's own decomposition. The count stayed at 13 until more of nitrogen's steps were added, which made it 14, but that came after these results had been seen, so the gain is no test. It grew the metal in just 2 of 12 more that had been set aside as poorer tests. It grew a conducting nitride in 2 of 10 that did, and only from 450 °C. Of 28 that gave an oxide, another nitride or nothing, it wrongly grew the conductor in 11 (4 with that crowding), and nothing in 14. With O₂ or O₃ as the only co-reactant, all 12 processes of Co, Cu, Ni and W really gave oxides, but it gave the metal in 7. It was off by a mean 122 K (23% of the absolute temperature; +89 K with its sign) in 11 lowest reported temperatures of growth, most of all on the nitrides, against 79 K for guessing their median. In 11 temperatures of decomposition, many only bounds and none on Cu or Ni, it was off by 264 K (51%; +264 K), or 135 K (26%; +84 K) with graphite, against 66 K. Those figures count as 650 °C the 2 that didn't grow below that, and the 7 that didn't decompose (1 with graphite).", "Against the tabulated enthalpies of 26 whole reactions of 12 precursors (halides, carbonyls and RuO₄), for each molecule of precursor, the mean absolute error was 1.57 eV (47% of the mean size) in rev-vdW-DF2, 1.59 (47%) in r²SCAN+rVV10, 1.94 (57%) in optB88-vdW and 1.76 (52%) in RPBE. Every one was too far uphill in every method, so the methods' spread doesn't show this error. VASP repeated three of them in all but RPBE, and was a further 0.05 to 0.36 eV uphill (2% to 13% of the error). In rev-vdW-DF2, 93 differences between them of over 0.3 eV (5.1 on average) were 15% off, and 95% had the right sign. So rev-vdW-DF2 missed our pass mark (0.5 eV and 15%). For 3 that burn two precursors' ligands, the mean absolute error was 5.53 eV (8.9% of the mean size) in rev-vdW-DF2, 4.46 (7.1%) in r²SCAN+rVV10, 5.67 (9.1%) in optB88-vdW and 4.88 (7.8%) in RPBE. So rev-vdW-DF2 missed our pass mark (the same).", "Against 15 barriers of small molecules on Ru, Rh, Ir and NiAl, derived from measurements (three are those of functionals that match molecular beams, one of them RPBE), the mean absolute error was 0.41 eV (46% of the mean size) in rev-vdW-DF2, 0.50 (55%) in r²SCAN+rVV10, 0.35 (39%) in optB88-vdW and 0.16 (18%) in RPBE. On average rev-vdW-DF2 put the 7 from the gas 0.56 eV (77%) too low, the 5 splittings on the surface 0.29 eV (31%) too low and the 3 recombinations 0.28 eV (22%) too high. In rev-vdW-DF2, 29 differences between them of over 0.2 eV (0.87 on average) were 58% off, and 86% had the right sign. So rev-vdW-DF2 missed our pass mark (0.2 eV and 25%, with differences under 50% off and 85% right in sign). RPBE met it. Trends between faces are barely tested. No measured case had a halogen, a precursor or a large ligand, or was on Mo or a silicide.", "Against 9 binding energies of H, O and small molecules on Ru, Rh and Ir, derived from measurements, the mean absolute error was 0.33 eV (29% of the mean size) in rev-vdW-DF2, 0.49 (43%) in r²SCAN+rVV10, 0.33 (29%) in optB88-vdW and 0.29 (25%) in RPBE. In rev-vdW-DF2, all of them were too strong. RPBE's error is mostly that of NH₃ and two alkanes, which it binds too weakly or not at all. In rev-vdW-DF2, 7 differences between them of over 0.2 eV (0.61 on average) were 25% off, and 100% had the right sign. So rev-vdW-DF2 missed our pass mark (0.2 eV and 25%, with differences under 50% off and 85% right in sign). Trends between faces are barely tested. No measured case had a halogen, a precursor or a large ligand, or was on Mo or a compound."], "this_network": {"fragments": 92, "steps": {"with a saddle": 162, "with no saddle on their lowest proposed path": 1, "with an estimated top": 2}, "layers": 13}, "how_steps_are_given": "Each functional's list is the reaction energy and the barrier (electronic, in eV), and log10 of the rate constant per second at 200, 300 and 400 °C. All are for the bare face, and count from reactants that lie apart, so crowding changes them. A rate is the constant times each reactant's coverage, and a landing's is for one site at its dose's pressure. The bonds and the prefactor are rev-vdW-DF2's, and the prefactor goes with the electronic barrier at 300 °C. The lists of fastest steps rank only scissions, chosen transfers and desorption, and not additions or most other reverse steps, which may be faster.", "cycle": {"simulation": "rev-vdW-DF2's at 50 °C", "outcome": "unlimited growth, with solid C favoured", "its last cycle's balance for each Cu atom, to two figures, without traces but with side reactions, which an endless supply of gas can make huge": "1.2 Cu(P(CH3)3)(acac)(g) + 240000 O3(g) → Cu(s) + 0.17 Cu(acac)2(g) + 0.36 CH3C(O)CHCO(g) + 0.45 CH3C(O)CHO(g) + 1.2 P(CH3)3(g) + 1.1 CO2(g) + 0.16 HCHO(g) + 0.11 CO(g) + 350000 O2(g) + 1.1 H2O(g)", "route": "One closed route along that cycle's net flows, for one unit of Cu. Others run beside it, so its net reaction needn't be the balance.", "net": {"reaction": "Cu(P(CH3)3)(acac)(g) + 7/2 O3(g) → Cu(s) + CH3C(O)CHCO(g) + P(CH3)3(g) + CO2(g) + 7/2 O2(g) + 3/2 H2O(g)", "electronic energy, and free energy at 200, 300 and 400 °C with each gas at 1 bar, in eV": {"rev-vdW-DF2": [-10.44, -13.02, -13.54, -14.05], "r²SCAN+rVV10": [-11.99, -14.57, -15.09, -15.6], "optB88-vdW": [-10.56, -13.14, -13.66, -14.17], "RPBE": [-11.07, -13.65, -14.17, -14.69]}, "agreement": "The functionals agree on the sign at 300 °C, where they differ by up to 1.55 eV, or 11% of its mean size.", "by_other_methods": {"about": "Enthalpy at 298 K, partly from measurement. The gases and the solid's free atoms are in each method, in Gaussians, with rev-vdW-DF2's vibrations. The atoms condense by their elements' measured enthalpies of sublimation (CRC Handbook, 2000), and a compound forms from its elements in rev-vdW-DF2. It has no spin–orbit coupling, whose lowering of a heavy atom would put deposition further downhill. No rate or simulation uses it. Against the tabulated enthalpies of 12 reductions of gaseous halides and oxides by H₂, the mean absolute error was 0.46 eV (20% of the mean size) in ωB97M-V, 0.55 (23%) in ωB97M(2) and 0.35 (15%) in CCSD(T). So ωB97M-V missed our pass mark (0.5 eV and 15%). On the 26 reactions by which the slabs' methods were checked, the mean absolute error was 0.72 eV (21% of the mean size) in ωB97M-V, 0.85 (25%) in ωB97M(2) and 0.32 (9.4%) in CCSD(T). On the 3 that burn ligands, the mean absolute error was 1.68 eV (2.7% of the mean size) in ωB97M-V, 1.68 (2.7%) in ωB97M(2) and 0.32 (2.1%) in CCSD(T) (on the 1 that gave a value). No scored case had Rh or Ir.", "enthalpy_at_25_°C_eV": {"CCSD(T)": -11.51, "ωB97M-V": -12.81, "ωB97M(2)": -12.33}}}, "doses": [{"dose": "Cu(P(CH3)3)(acac)", "sum": "Cu(P(CH3)3)(acac)(g) + 7/2 O* → Cu(s) + CH3C(O)CHCO(g) + P(CH3)3(g) + CO2(g) + 3/2 H2O(g)", "steps": [{"step": "Cu(P(CH3)3)(acac)(g) → Cu(P(CH3)3)(acac)*", "rev-vdW-DF2": [-1.8, 0.0, 3.7, 3.7, 3.6], "r²SCAN+rVV10": [-2.34, 0.0, 3.7, 3.7, 3.6], "optB88-vdW": [-2.01, 0.0, 3.7, 3.7, 3.6], "RPBE": [0.26, 0.26, -4.7, -4.1, -3.6]}, {"step": "Cu(P(CH3)3)(acac)* + O* → Cu(CH3C(O)CHC(CH2)O)(P(CH3)3)* + OH*", "rev-vdW-DF2": [-0.23, 0.44, 8.8, 9.3, 9.7], "r²SCAN+rVV10": [-0.44, 0.42, 8.9, 9.5, 9.9], "optB88-vdW": [-0.15, 0.49, 8.2, 8.9, 9.4], "RPBE": [0.11, 0.65, 6.5, 7.4, 8.1], "bonds_at_the_saddle": "C–H 1.42 Å, H–O 1.20 Å", "log10_prefactor": 13.2}, {"step": "Cu(CH3C(O)CHC(CH2)O)(P(CH3)3)* → Cu(P(CH3)3)* + CH3C(O)CHC(CH2)O*", "rev-vdW-DF2": [0.44, 0.44, 8.2, 8.9, 9.4], "r²SCAN+rVV10": [0.4, 0.4, 8.4, 9.1, 9.5], "optB88-vdW": [0.5, 0.5, 7.6, 8.6, 9.2], "RPBE": [0.32, 0.44, 7.6, 8.4, 8.9], "bonds_at_the_saddle": "Cu–O 3.11 Å", "log10_prefactor": 12.8}, {"step": "Cu(P(CH3)3)* → Cu* + P(CH3)3*", "rev-vdW-DF2": [0.17, 0.7, 5.1, 6.4, 7.3], "r²SCAN+rVV10": [0.14, 0.63, 5.8, 6.9, 7.7], "optB88-vdW": [0.17, 0.71, 5.0, 6.3, 7.2], "RPBE": [0.54, 1.05, 1.4, 3.3, 4.6], "bonds_at_the_saddle": "Cu–P 2.43 Å", "log10_prefactor": 12.5}, {"step": "P(CH3)3* → P(CH3)3(g)", "rev-vdW-DF2": [1.46, 1.46, 1.7, 4.2, 6.0], "r²SCAN+rVV10": [1.77, 1.77, -1.5, 1.5, 3.7], "optB88-vdW": [1.51, 1.51, 1.2, 3.8, 5.6], "RPBE": [0.48, 0.48, 12.2, 12.8, 13.1], "log10_prefactor": 17.1}, {"step": "Cu* → Cu(s)", "reaction_energy_eV": {"rev-vdW-DF2": -0.81, "r²SCAN+rVV10": -0.97, "optB88-vdW": -0.76, "RPBE": -0.7}}, {"step": "CH3C(O)CHC(CH2)O* + O* → CH3C(O)CHC(O)CH2O*", "rev-vdW-DF2": [-0.1, 0.87, 4.0, 5.6, 6.8], "r²SCAN+rVV10": [0.1, 1.11, 1.3, 3.4, 4.9], "optB88-vdW": [-0.17, 0.77, 5.1, 6.5, 7.5], "RPBE": [-0.33, 0.7, 5.7, 7.1, 8.0], "bonds_at_the_saddle": "C–O 2.26 Å", "log10_prefactor": 13.2}, {"step": "CH3C(O)CHC(O)CH2O* + O* → CH3C(O)CHC(O)CHO* + OH*", "rev-vdW-DF2": [-0.19, 0.72, 6.6, 7.7, 8.5], "r²SCAN+rVV10": [-0.22, 0.89, 4.9, 6.3, 7.3], "optB88-vdW": [-0.09, 0.76, 6.2, 7.4, 8.2], "RPBE": [-0.04, 0.68, 7.0, 8.1, 8.8], "bonds_at_the_saddle": "C–H 1.30 Å, H–O 1.34 Å", "log10_prefactor": 14.1}, {"step": "CH3C(O)CHC(O)CHO* + O* → CH3C(O)CHC(O)CO* + OH*", "rev-vdW-DF2": [-0.1, 0.97, 5.5, 7.1, 8.2], "r²SCAN+rVV10": [0.04, 1.31, 1.8, 4.1, 5.7], "optB88-vdW": [-0.1, 0.91, 6.1, 7.6, 8.7], "RPBE": [-0.42, 0.42, 11.3, 11.9, 12.4], "bonds_at_the_saddle": "C–H 1.50 Å, H–O 1.12 Å", "log10_prefactor": 15.6}, {"step": "CH3C(O)CHC(O)CO* → CH3C(O)CHCO* + CO*", "rev-vdW-DF2": [-0.29, 0.59, 7.8, 8.8, 9.6], "r²SCAN+rVV10": [-0.35, 0.59, 7.7, 8.8, 9.5], "optB88-vdW": [-0.27, 0.6, 7.7, 8.7, 9.5], "RPBE": [-0.48, 0.55, 8.2, 9.2, 9.9], "bonds_at_the_saddle": "C–C 1.88 Å", "log10_prefactor": 14.0}, {"step": "CH3C(O)CHCO* → CH3C(O)CHCO(g)", "rev-vdW-DF2": [0.96, 0.96, 8.7, 10.3, 11.4], "r²SCAN+rVV10": [1.4, 1.4, 3.9, 6.4, 8.1], "optB88-vdW": [1.01, 1.01, 8.1, 9.9, 11.0], "RPBE": [-0.23, 0.0, 13.0, 13.1, 13.1], "log10_prefactor": 18.8}, {"step": "2 OH* → H2O* + O*", "times": "3/2", "rev-vdW-DF2": [0.55, 0.55, 8.4, 9.3, 9.9], "r²SCAN+rVV10": [0.78, 0.78, 5.9, 7.5, 8.5], "optB88-vdW": [0.56, 0.56, 8.3, 9.3, 9.8], "RPBE": [0.26, 0.34, 10.2, 10.7, 11.0], "bonds_at_the_saddle": "O–H 1.38 Å, H–O 1.11 Å", "log10_prefactor": 14.2}, {"step": "CO* + O* → CO2*", "rev-vdW-DF2": [-0.66, 0.68, 6.0, 7.2, 8.1], "r²SCAN+rVV10": [-0.32, 0.81, 4.6, 6.1, 7.1], "optB88-vdW": [-0.69, 0.65, 6.3, 7.5, 8.3], "RPBE": [-1.24, 0.62, 6.6, 7.7, 8.6], "bonds_at_the_saddle": "C–O 1.73 Å", "log10_prefactor": 13.2}, {"step": "CO2* → CO2(g)", "rev-vdW-DF2": [0.14, 0.14, 12.6, 12.7, 12.8], "r²SCAN+rVV10": [0.21, 0.21, 11.9, 12.1, 12.2], "optB88-vdW": [0.19, 0.19, 12.1, 12.3, 12.4], "RPBE": [-0.08, 0.0, 13.0, 13.1, 13.1], "log10_prefactor": 14.0}, {"step": "H2O* → H2O(g)", "times": "3/2", "rev-vdW-DF2": [0.31, 0.31, 11.7, 12.1, 12.3], "r²SCAN+rVV10": [0.44, 0.44, 10.2, 10.8, 11.3], "optB88-vdW": [0.32, 0.32, 11.5, 11.9, 12.2], "RPBE": [-0.04, 0.0, 13.0, 13.1, 13.1], "log10_prefactor": 14.8}]}, {"dose": "O3", "sum": "7/2 O3(g) → 7/2 O2(g) + 7/2 O*", "steps": [{"step": "O3(g) → O3*", "times": "7/2", "rev-vdW-DF2": [-2.43, 0.0, 5.1, 5.0, 5.0], "r²SCAN+rVV10": [-3.0, 0.0, 5.1, 5.0, 5.0], "optB88-vdW": [-2.55, 0.0, 5.1, 5.0, 5.0], "RPBE": [-1.52, 0.0, 5.1, 5.0, 5.0]}, {"step": "O3* → O2* + O*, with no saddle by assumption", "times": "7/2", "note": "Many starts of O3* fell apart as they relaxed on the learned potential PET-MAD, so the simulation lets it split and rejoin with no saddle, beside any path that has one. DFT didn't test that.", "reaction_energy_eV": {"rev-vdW-DF2": -1.63, "r²SCAN+rVV10": -1.96, "optB88-vdW": -1.66, "RPBE": -1.41}}, {"step": "O2* → O2(g)", "times": "7/2", "rev-vdW-DF2": [0.99, 0.99, 6.3, 8.0, 9.2], "r²SCAN+rVV10": [1.16, 1.16, 4.5, 6.6, 8.0], "optB88-vdW": [1.06, 1.06, 5.6, 7.4, 8.7], "RPBE": [0.18, 0.18, 13.0, 13.1, 13.1], "log10_prefactor": 16.8}]}]}, "competing_reactions": {"fastest_steps_of_each_reactant_and_ligand": {"Cu(P(CH3)3)(acac)*": [{"step": "Cu(P(CH3)3)(acac)* → Cu(P(CH3)3)* + acac*", "rev-vdW-DF2": [0.33, 0.37, 9.1, 9.7, 10.2], "r²SCAN+rVV10": [0.28, 0.33, 9.5, 10.1, 10.5], "optB88-vdW": [0.36, 0.37, 9.0, 9.7, 10.2], "RPBE": [0.06, 0.37, 9.0, 9.7, 10.2], "bonds_at_the_saddle": "Cu–O 2.34 Å", "log10_prefactor": 13.0}, {"step": "Cu(P(CH3)3)(acac)* + O* → Cu(CH3C(O)CHC(CH2)O)(P(CH3)3)* + OH*", "values": "as above"}, {"step": "Cu(P(CH3)3)(acac)* → Cu(acac)* + P(CH3)3*", "rev-vdW-DF2": [-0.07, 0.37, 8.0, 8.7, 9.2], "r²SCAN+rVV10": [-0.1, 0.32, 8.6, 9.2, 9.6], "optB88-vdW": [0.0, 0.39, 7.8, 8.6, 9.1], "RPBE": [-0.36, 0.61, 5.4, 6.6, 7.4], "bonds_at_the_saddle": "Cu–P 2.53 Å", "log10_prefactor": 12.0}, {"step": "Cu(P(CH3)3)(acac)* → Cu(P(CH3)3)(acac)(g)", "rev-vdW-DF2": [1.8, 1.8, -0.5, 2.7, 4.9], "r²SCAN+rVV10": [2.34, 2.34, -6.2, -2.0, 1.0], "optB88-vdW": [2.01, 2.01, -2.7, 0.9, 3.4], "RPBE": [-0.26, 0.0, 13.0, 13.1, 13.1], "log10_prefactor": 18.6}], "O3*": [{"step": "O3* → O2* + O*", "rev-vdW-DF2": [-1.63, 0.03, 12.7, 12.8, 12.8], "r²SCAN+rVV10": [-1.96, 0.07, 12.4, 12.5, 12.6], "optB88-vdW": [-1.66, 0.03, 12.8, 12.8, 12.8], "RPBE": [-1.41, 0.04, 12.6, 12.7, 12.7], "bonds_at_the_saddle": "O–O 1.64 Å", "log10_prefactor": 13.1}, {"step": "O3* → O3(g)", "rev-vdW-DF2": [2.43, 2.43, -8.5, -4.1, -1.1], "r²SCAN+rVV10": [3.0, 3.0, -14.6, -9.1, -5.3], "optB88-vdW": [2.55, 2.55, -9.8, -5.2, -2.0], "RPBE": [1.52, 1.52, 1.2, 3.9, 5.7], "log10_prefactor": 17.2}], "acac*": [{"step": "acac* + O* → CH3C(O)CHC(CH2)O* + OH*", "rev-vdW-DF2": [-0.13, 0.46, 8.0, 8.6, 9.1], "r²SCAN+rVV10": [-0.33, 0.42, 8.5, 9.0, 9.4], "optB88-vdW": [-0.01, 0.51, 7.5, 8.2, 8.7], "RPBE": [0.37, 0.72, 5.2, 6.3, 7.1], "bonds_at_the_saddle": "C–H 1.44 Å, H–O 1.20 Å", "log10_prefactor": 12.7}, {"step": "acac* → CH3C(O)CHC(CH2)O* + H*", "rev-vdW-DF2": [0.44, 1.16, 1.4, 3.2, 4.5], "r²SCAN+rVV10": [0.18, 1.05, 2.5, 4.1, 5.3], "optB88-vdW": [0.57, 1.29, -0.1, 2.0, 3.5], "RPBE": [0.95, 1.57, -3.0, -0.4, 1.4], "bonds_at_the_saddle": "C–H 1.68 Å", "log10_prefactor": 13.4}, {"step": "acac* → CH3C(CH)O* + CH3CO*", "rev-vdW-DF2": [1.1, 1.28, -0.8, 1.4, 3.1], "r²SCAN+rVV10": [1.03, 1.26, -0.6, 1.6, 3.2], "optB88-vdW": [1.2, 1.38, -1.9, 0.6, 2.3], "RPBE": [1.09, 1.5, -3.2, -0.5, 1.4], "bonds_at_the_saddle": "C–C 2.19 Å", "log10_prefactor": 12.7}], "P(CH3)3*": [{"step": "P(CH3)3* → P(CH3)3(g)", "values": "as above"}, {"step": "P(CH3)3* → P(CH3)2* + CH3*", "rev-vdW-DF2": [0.85, 1.66, -4.4, -1.4, 0.7], "r²SCAN+rVV10": [0.63, 1.66, -4.4, -1.4, 0.8], "optB88-vdW": [0.95, 1.71, -4.9, -1.8, 0.4], "RPBE": [1.01, 1.84, -6.2, -2.9, -0.5], "bonds_at_the_saddle": "C–P 2.58 Å", "log10_prefactor": 13.3}]}, "the_precursor_alone": {"about": "One dose and purge of the precursor on the clean face at 400 °C, in rev-vdW-DF2's simulation.", "gases_given_off_less_taken_up_per_nm2": {"Cu(P(CH3)3)(acac)(g)": -88, "P(CH3)3(g)": 88, "Cu(acac)2(g)": 38, "CH2CO(g)": 6.7, "Hacac(g)": 5.1, "H2O(g)": 2.6, "CH3CCH(g)": 2.4}, "left_on_each_nm2": {"CH3C(C)O*": 2.9, "CH2CC*": 1.2, "O*": 1.1, "CH3CC*": 0.084, "CH3C(CH)O*": 0.054}, "one_of_its_routes": "Cu(P(CH3)3)(acac)(g) → 1/2 Cu(s) + 1/2 Cu(acac)2(g) + P(CH3)3(g)", "steps": [{"step": "Cu(P(CH3)3)(acac)(g) → Cu(P(CH3)3)(acac)*", "values": "as above"}, {"step": "Cu(P(CH3)3)(acac)* → Cu(acac)* + P(CH3)3*", "values": "as above"}, {"step": "Cu(acac)* → Cu* + acac*", "times": "1/2", "rev-vdW-DF2": [0.57, 0.67, 5.7, 7.0, 7.8], "r²SCAN+rVV10": [0.52, 0.65, 5.9, 7.1, 7.9], "optB88-vdW": [0.53, 0.62, 6.3, 7.4, 8.2], "RPBE": [0.96, 1.08, 1.3, 3.3, 4.7], "bonds_at_the_saddle": "Cu–O 2.54 Å", "log10_prefactor": 12.8}, {"step": "Cu(acac)* + acac* → Cu(acac)2*", "times": "1/2", "rev-vdW-DF2": [0.04, 0.14, 10.9, 11.1, 11.3], "r²SCAN+rVV10": [0.05, 0.14, 10.8, 11.1, 11.3], "optB88-vdW": [-0.02, 0.09, 11.4, 11.6, 11.7], "RPBE": [0.54, 0.54, 7.2, 8.2, 9.0], "bonds_at_the_saddle": "Cu–O 2.41 Å", "log10_prefactor": 12.4}, {"step": "Cu(acac)2* → Cu(acac)2(g)", "times": "1/2", "rev-vdW-DF2": [1.55, 1.55, 1.6, 4.4, 6.4], "r²SCAN+rVV10": [2.0, 2.0, -3.2, 0.4, 2.9], "optB88-vdW": [1.8, 1.8, -1.0, 2.2, 4.5], "RPBE": [-0.94, 0.0, 13.0, 13.1, 13.1], "log10_prefactor": 18.0}, {"step": "P(CH3)3* → P(CH3)3(g)", "values": "as above"}, {"step": "Cu* → Cu(s)", "times": "1/2", "values": "as above"}]}, "by_thermodynamics": {"about": "Each reactant's most favourable overall reaction by itself or with the film, whatever its rate, among the calculated solids and this network's gases, by rev-vdW-DF2's free energy at 300 °C.", "Cu(P(CH3)3)(acac)": {"reaction": "2 Cu(s) + Cu(P(CH3)3)(acac)(g) → Cu3P(s) + 3 C(s) + CO2(g) + 4 CH4(g)", "electronic energy, and free energy at 200, 300 and 400 °C with each gas at 1 bar, in eV": {"rev-vdW-DF2": [-2.34, -4.97, -5.47, -5.94], "r²SCAN+rVV10": [-2.42, -5.05, -5.55, -6.03], "optB88-vdW": [-2.23, -4.86, -5.36, -5.83], "RPBE": [-2.19, -4.82, -5.31, -5.79]}, "agreement": "The functionals agree on the sign at 300 °C, where they differ by up to 0.24 eV, or 4% of its mean size."}, "O3": {"reaction": "6 Cu(s) + O3(g) → 3 Cu2O(s)", "electronic energy, and free energy at 200, 300 and 400 °C with each gas at 1 bar, in eV": {"rev-vdW-DF2": [-5.54, -4.78, -4.64, -4.49], "r²SCAN+rVV10": [-6.23, -5.47, -5.32, -5.18], "optB88-vdW": [-6.18, -5.42, -5.28, -5.13], "RPBE": [-4.46, -3.7, -3.56, -3.41]}, "agreement": "The functionals agree on the sign at 300 °C, where they differ by up to 1.76 eV, or 37% of its mean size."}}, "decomposition_in_the_gas": {"method": "Single points in Gaussian bases in our DFT code, on PBE0-D3(BJ) structures, for the single steps that a search with the learned potential OrbMol-v2 found likeliest. Saddles have transition-state theory's rates, and bonds that break without one a ceiling, from rejoining at every collision. The rates are for 10 Pa of the vapour in 100 Pa of N2, and are forward ones alone, so less is lost where the products rejoin. Surfaces, chains and routes of several steps aren't counted, and can be far faster. Against 5 measured rates of silanes' and aluminium alkyls' eliminations at high pressure, the rates were off by a mean factor of 18.1 in ωB97M-V, 19.8 in PBE0-D3(BJ) and 86.0 in r²SCAN-D4. As free-energy barriers, in ωB97M-V, 8 differences between them of over 0.2 eV (0.68 on average) were 29% off, and 100% had the right sign. So ωB97M-V missed our pass mark (tenfold, with differences under 50% off and 85% right in sign). No transition metal's rate was checked, nor the slowing at low pressure. These rates aren't in the simulation.", "Cu(P(CH3)3)(acac)": {"fastest_at_400_°C": "Cu(P(CH3)3)(acac) → Cu(acac) + P(CH3)3", "log10 of a ceiling on the calculated channels' forward rate per second at 200, 300 and 400 °C": {"ωB97M-V": [-0.7, 2.6, 4.8], "PBE0-D3(BJ)": [-2.0, 1.4, 3.9], "r²SCAN-D4": [-4.5, -0.6, 2.1], "ωB97M(2)": [-3.0, 0.6, 3.1], "CCSD(T)": [-1.6, 1.8, 4.1]}}, "O3": {"fastest_at_400_°C": "O3 → O2 + O", "log10 of a ceiling on the calculated channels' forward rate per second at 200, 300 and 400 °C": {"ωB97M-V": [0.5, 1.8, 2.7], "PBE0-D3(BJ)": [0.5, 1.8, 2.7], "r²SCAN-D4": [-1.4, 0.2, 1.4], "ωB97M(2)": [0.3, 1.6, 2.5], "CCSD(T)": [-1.6, 0.1, 1.3]}}}}, "simulated_growth": {"about": "Simulated every 25 °C. Growth is the metal's atoms a nm² in the last cycle, and counts from 0.15. It's unlimited, as in chemical vapour deposition, if it's over 30 or if a dose of the precursor by itself still deposits over a quarter as much after 200 to 1,900 s of it, on the shared steps, which lack any traps or routes that this cycle's add. That deposit may then still be changing, by tenfold or more. What one reactant deposits otherwise is named at about that share, and etching is a net loss of the metal. Such rates assume an endless supply of gas. Self-limited growth needn't be saturated, since the cycle may clear the residues that stop a reactant by itself. A window is where growth is self-limited, the metal's share of the deposit is within 9 at.% of the film's, the precursor doesn't go on depositing with its residues, and no foreign solid is named. One is named only if it's favoured at the end of every dose (in unlimited growth, of the precursor's), among the elements and the incomplete set of compounds, nearly all binary, that were calculated. The face also has to hold over one atom a nm² of each of its foreign elements, even if only in whole ligands, so a solid may be favoured within a window too. Of several, the one that gains most for each of its atoms is named, though another may be more stable. Wherever growth passed those tests as self-limited, up to five cycles were also run with the precursor's dose 100 times as long, and likewise with that of any co-reactant with Al or Zn. The precursor's part of a deposit is its metal, and that co-reactant's is all the rest. Unless that part was then under 4.5 atoms a nm², or under 7.5 times the usual growth, whole runs followed with the dose 10 and 100 times as long, and one that swings gives its mean. A rise from one length to the next is steep if each usual dose's length adds over 0.15 atoms a nm², and over a quarter of the usual growth. Growth doesn't count as self-limited where that part passes 45 atoms a nm² (80 for the precursor on a metal, with a co-reactant of Si or B, or with one of Al or Zn where the precursor alone deposits under 0.15) with or after a steep rise, even if it then levels off. Where the hundredfold dose gave under 45, but over 13.5 and over 22.5 times the usual growth, a dose 1,000 times as long was run too, which counts only if its own rise is steep. All those runs start from the clean face, which a longer dose can poison sooner, so a rise can be missed. The amounts are given up to 400 °C, and not for the further runs. All four functionals put every checked deposition from a halide, a carbonyl or RuO4 too far uphill, by about half of its enthalpy's mean size, so a lack of growth, or etching, may be false even where they agree.", "doubt": "With O2 or O3 alone, all 12 checked published processes of Co, Cu, Ni and W gave oxides, which can't grow in these cycles, so the growth of metallic Cu is probably false. At 200 °C in r²SCAN+rVV10 the deposit rises in step with the precursor's dose, though the precursor alone deposits almost nothing. That run has only the shared steps, and may crowd the precursor's own O, N or Si differently, so either result may be false. The precursor's carbon has no sink in the model's main runs, so any that stays shuts the face, and limits the growth by assumption. A lack of deposition by the precursor alone, or a window's upper end, is therefore no sign that it's stable. In the other limit, if its carbon can also become graphite with no barrier, which may be too easy, the precursor alone first goes on depositing at 50 °C in rev-vdW-DF2. Only bare C atoms and chains become graphite, so any other fragments can jam the face, and delay that by over 100 K. CuO leaves as fast as its vapour pressure in the model allows at 600 to 650 °C in RPBE. That rate is an upper bound, and the pressure can be several powers of ten off, so any etching, onset or end of growth there is unsure. Near or below the simulated amounts of O*, DFT's layers rebuild the face or react, so their saturation is unsure, and a real face may go on reacting.", "rev-vdW-DF2": {"outcomes": {"50 to 100 °C": "unlimited growth, with solid C favoured", "125 °C": "unlimited growth", "150 to 650 °C": "unlimited growth, with solid C favoured"}, "°C": [100, 150, 200, 250, 300, 350, 400], "Cu in a cycle": [130, 2000, 71000, 14000, 1000, 600, 2300], "Cu from the precursor alone, with no sink for its carbon": [19000, 2100, 0.0054, 0, 0.014, 0.017, 0], "Cu from the precursor alone, if its residues can form solids, and its carbon graphite, with no barrier": [19000, 2100, 0.0055, 0, 0.014, 0.017, 0], "still_changing_in_the_last_cycle": "550 to 600 °C", "C left in broken ligands by its first dose": [0.78, 3.4, 10, 17, 17, 14, 13]}, "r²SCAN+rVV10": {"outcomes": {"50 °C": "unlimited growth, with solid CuO favoured", "75 °C": "no growth of Cu, with solid CuO favoured", "100 °C": "unlimited growth, with solid C favoured", "125 °C": "unlimited growth", "150 to 175 °C": "unlimited growth, with solid C favoured", "200 °C": "growth; the deposit rises steeply with a longer dose of Cu(P(CH3)3)(acac), to several layers", "225 to 650 °C": "unlimited growth, with solid C favoured"}, "°C": [100, 150, 200, 250, 300, 350, 400], "Cu in a cycle": [7.5, 52, 19, 1400, 85, 56, 230], "Cu from the precursor alone, with no sink for its carbon": [2600, 13000, 0, 0, 0, 0.0063, 0.011], "Cu from the precursor alone, if its residues can form solids, and its carbon graphite, with no barrier": [2600, 13000, 0, 0, 0, 0.01, 0.021], "atoms a nm² in a cycle with longer doses of Cu(P(CH3)3)(acac)": {"200 °C": {"times as long": [1, 10, 100], "Cu": [19, 32000, 1200000]}}, "still_changing_in_the_last_cycle": "75 and 625 to 650 °C", "earlier_cycles_that_did_grow_where_the_last_doesn't,_if_ten_or_more": {"75 °C": 59}, "C left in broken ligands by its first dose": [4.6, 7.6, 13, 12, 17, 17, 16]}, "optB88-vdW": {"outcomes": {"50 to 125 °C": "unlimited growth, with solid C favoured", "150 °C": "unlimited growth", "175 to 650 °C": "unlimited growth, with solid C favoured"}, "°C": [100, 150, 200, 250, 300, 350, 400], "Cu in a cycle": [2000, 70000, 74000, 35000, 2800, 490, 680], "Cu from the precursor alone, with no sink for its carbon": [56000, 74000, 0.02, 0.01, 0.029, 0.029, 0], "the same if its residues can form solids": [56000, 74000, 0.025, 0.017, 0.029, 0.062, 0.11], "Cu from the precursor alone, if its residues can form solids, and its carbon graphite, with no barrier": [56000, 74000, 0.025, 0.017, 0.029, 0.062, 0.12], "still_changing_in_the_last_cycle": "600 to 625 °C", "C left in broken ligands by its first dose": [0.081, 0.45, 4.9, 16, 17, 15, 12]}, "RPBE": {"outcomes": {"50 to 250 °C": "no growth of Cu, with solid CuO favoured", "275 to 375 °C": "no growth of Cu, with solid Cu2O favoured", "400 to 600 °C": "no growth of Cu", "625 to 650 °C": "etching"}, "°C": [100, 150, 200, 250, 300, 350, 400], "Cu in a cycle": [0, 0, 0, 0, 0, 0, 0], "Cu from the precursor alone, with no sink for its carbon": [0, 0, 0, 0, 0, 0, 0], "Cu from the precursor alone, if its residues can form solids, and its carbon graphite, with no barrier": [0, 0, 0, 0, 0, 0, 0], "C left in broken ligands by its first dose": [0, 0, 0, 0, 0, 0, 0], "at_400_°C_where_the_cycles_give_no_growth": {"left_on_each_nm2": {"O*": 6.7}, "most_limiting_step": "Cu(P(CH3)3)(acac)* → Cu(P(CH3)3)* + acac*, in the dose and purge of Cu(P(CH3)3)(acac). Its barrier on the bare face is 0.37 eV. Made ten times faster both ways, it raises the growth a few cycles later from 8.6e-06 to 8.6e-05, the most of 43 tried that pile up no residue. Over the last 20 of 200 more cycles the mean growth is 8.6e-05 with that haste, and 8.6e-06 without."}}, "rev-vdW-DF2, if every adsorbate crowds every other": {"50 to 225 °C": "no growth of Cu, with solid CuO favoured", "250 to 375 °C": "unlimited growth, with solid C favoured", "400 to 425 °C": "no growth of Cu, with solid Cu2O favoured", "450 to 650 °C": "unlimited growth, with solid C favoured"}}, "one_simulated_cycle": {"about": "Cycle 42 of rev-vdW-DF2's simulation at 50 °C, on each nm². Only the largest amounts are given.", "doses": [{"dose": "Cu(P(CH3)3)(acac)", "gases_given_off_less_taken_up": {"Cu(P(CH3)3)(acac)(g)": -4.5, "P(CH3)3(g)": 4.4, "H2O(g)": 2.2, "CO2(g)": 2.0, "CH3C(O)CHCO(g)": 1.4, "Cu(acac)2(g)": 0.65, "CH3C(O)CHO(g)": 0.57}, "left_after_its_purge": {"O*": 4.3, "CH3C(O)O*": 2.6, "Cu(CH3C(O)CHC(CH2)O)(P(CH3)3)*": 0.56, "CH3C(CH)O*": 0.47, "CH3C(O)CHC(CH2)O*": 0.21, "P(CH3)3*": 0.089}}, {"dose": "O3", "gases_given_off_less_taken_up": {"O2(g)": 1400000, "O3(g)": -910000, "CO2(g)": 2.2, "H2O(g)": 2.2, "CH3C(O)CHO(g)": 1.1, "HCHO(g)": 0.59, "P(CH3)3(g)": 0.13}, "left_after_its_purge": {"O*": 12, "CH2C(O)O*": 2.2, "P(CH3)3*": 0.52}}]}, "simulated_window_up_to_400_°C": {"rev-vdW-DF2": "none", "r²SCAN+rVV10": "none", "optB88-vdW": "none", "RPBE": "none", "agreement": "No functional has one.", "rev-vdW-DF2, if every adsorbate crowds every other": "none"}}